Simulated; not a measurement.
{"formula": "Ho3Tl5", "space_group": "Cmcm", "property": "relaxed structure and formation energy", "method": {"name": "r²SCAN", "program": "our DFT code", "known_error": "On compounds of trivalent lanthanides with 4f in the core in our tests, it missed measured volumes by 1.5% and five formation enthalpies by 0.1 eV per atom on average."}, "notes": ["The values with spin–orbit coupling rest on a further run, with no atom moved. All the others leave it out. In our tests on six compounds, our DFT code and VASP differed by 0.01 eV per atom on average in the coupling's effect on the formation energy.", "The hull is built from a list of measured and predicted phases of these elements, in the same method. Most of those were relaxed by a learned potential and then loosely by DFT, which in a few left the potential's cell as it was.", "The states at the Fermi level are averaged over about 0.1 eV.", "A label such as Ho1 counts that element's sites, in the structure's order.", "Ho is calculated as trivalent, with its 4f electrons held in the core, so their moment and levels are left out. Its PAW file is pslibrary's, regenerated with an added f projector that was set by agreement with VASP.", "Its values with spin–orbit coupling are our DFT code's without it, plus the changes that VASP finds in r²SCAN, since our DFT code can't add it with our PAW files that hold 4f electrons in the core."], "structure": {"cell": {"a": 9.955, "b": 8.056, "c": 10.421}, "sites": [["Ho", "4c", 0, 0.1145, 0.25], ["Ho", "8e", 0.2945, 0, 0], ["Tl", "4c", 0, 0.5031, 0.25], ["Tl", "8f", 0, 0.1971, 0.5372], ["Tl", "8g", 0.2212, 0.792, 0.25]], "relaxed_in": "r²SCAN", "before_relaxation": {"source": "a calculated one from the Materials Project", "space_group": "Cmcm", "cell": {"a": 10.288, "b": 7.92, "c": 10.594}, "sites": [["Ho", "4c", 0, 0.1133, 0.25], ["Ho", "8e", 0.2929, 0, 0], ["Tl", "4c", 0, 0.4997, 0.25], ["Tl", "8f", 0, 0.2002, 0.5426], ["Tl", "8g", 0.228, 0.7868, 0.25]]}}, "values": {"formation_energy_eV_per_atom": -0.377, "energy_above_hull_meV_per_atom": 0, "band_gap_eV": 0.0, "states_at_fermi_level_per_eV_per_atom": 0.48, "unenhanced_sommerfeld_coefficient_mJ_per_K2_per_mol_of_atoms": 1.13, "density_g_per_cm3": 12.05, "volume_Å3_per_atom": 26.12, "magnetic_order_without_4f_moments": "none", "formation_energy_with_spin_orbit_eV_per_atom": -0.42, "band_gap_with_spin_orbit_eV": 0.0, "states_at_fermi_level_with_spin_orbit_per_eV_per_atom": 0.47, "dimensions_of_bonding": 3, "is_polar": false, "nearest_neighbours_Å": {"Ho–Tl": 3.07}, "neighbours": {"Ho1": "9 Tl at 3.07 to 3.41 Å", "Ho2": "10 Tl at 3.18 to 3.51 Å", "Tl1": "5 Ho (1 at 3.13 and 4 at 3.31 Å) and 6 Tl (2 at 3.20, 2 at 3.25 and 2 at 3.28 Å)", "Tl2": "6 Ho at 3.07 to 3.36 Å and 4 Tl (2 at 3.13, 1 at 3.27 and 1 at 3.28 Å)", "Tl3": "6 Ho at 3.12 to 3.51 Å and 4 Tl (2 at 3.13, 1 at 3.20 and 1 at 3.25 Å)"}, "lowest_mixture_of_other_formulas": [{"formula": "HoTl2", "space_group": "Cmmm", "share_of_atoms": 0.75, "formation_energy_eV_per_atom": -0.343, "structure_is_from": "OQMD"}, {"formula": "HoTl", "space_group": "Cmcm", "share_of_atoms": 0.25, "formation_energy_eV_per_atom": -0.443, "structure_is_by_analogy": true}], "energy_above_that_mixture_meV_per_atom": -9}, "notes_on_the_results": {"notes": ["DFT reaches this structure both by itself and after a learned potential has taken the relaxation's first steps. No distortion of lower symmetry was looked for, except any that an order of spins or orbitals brings, so the crystal may be unstable against one.", "The formation energy is relative to hcp Ho (with weak ferromagnetic 5d moments in r²SCAN; another order or stacking of that metal may lie slightly lower) and hcp Tl.", "The HoTl in the mixture lies 19 meV per atom below a measured form, which is in space group Pm-3m (COD 1523870).", "Another structure of this formula, one built by analogy with a form of Ho₃Ga₅, in space group Pnma, lies 4 meV per atom below the crystal, which counts as a tie, and has nearly the same volume.", "Formation energies here have false steps from one lanthanide to the next. The energy above the hull mostly cancels these steps. These calculations overstate the lanthanides' contraction. In our r²SCAN tests against measured cells, insulators' volumes were typically 2% too large with Pr or Nd and 1 to 2% too small with Dy to Tm, against 0.5% too large with Y, La or Lu.", "No lower state came from starting with parallel or opposed spins.", "In r²SCAN the crystal came out without moments, but a metal with much Ho can have a lower state with weak 5d moments, as the element has. Its formation energy, and any height above the hull, would then be slightly too high."]}, "run_times": {"relaxation_and_ground_state": ["Our DFT code, r²SCAN single point, 3 runs (16 atoms): from 52 s (96 k-points, light settings) to 72 s (32 k-points, spin-polarised) on 4 vCPUs (Intel Xeon), summing to 3.2 min.", "Our DFT code, r²SCAN single point, 9 runs: from 21 s (16 atoms, 96 k-points, spin-polarised, light settings) to 1.9 min (32 atoms, 48 k-points, spin-polarised, light settings) on 16 vCPUs (Intel Xeon), summing to 9.3 min.", "Our DFT code, r²SCAN relaxation, 2 runs (16 atoms): 25 s (48 k-points, 4 steps) and 43 s (96 k-points, 7 steps) on 16 vCPUs (Intel Xeon).", "Our DFT code, r²SCAN single point with band energies (16 atoms, 108 k-points, bands at 109 k-points): 20 s on 16 vCPUs (Intel Xeon)."]}}